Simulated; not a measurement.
{"formula": "C14H10ClN3S2", "space_group": "P2_1", "property": "band gap under pressure", "method": {"name": "r²SCAN+rVV10, from cells of slightly less and more volume with the shape and atoms relaxed, at 0 K", "program": "dft", "known_error": "In our tests of r²SCAN on nine mostly stiff crystals without moments, the gap's dE/d ln V was on average 1.0 eV from the measured one and its dE/dP 7 meV per GPa, though a soft crystal's error per GPa can be many times that."}, "notes": ["Its molecules, chains or layers are only weakly bound to one another, so the modulus, and any slope per GPa, is rough.", "The remaining notes are on the crystal's structure and ground state.", "In a crystal of molecules, the gap in r²SCAN+rVV10 was typically 35 to 45% narrower than by G₀W₀ in our tests."], "caution": "Some of these results are doubtful; see the notes after them.", "structure": {"cell": {"a": 5.589, "b": 9.035, "c": 13.272, "beta": 95.84}, "sites": [["C", "2a", -0.0082, 0, 0.0274], ["C", "2a", 0.0665, 0.5189, 0.0759], ["C", "2a", 0.0502, 0.8811, 0.2433], ["C", "2a", 0.0692, 0.9505, 0.8554], ["C", "2a", 0.1854, 0.9118, 0.0651], ["C", "2a", 0.2542, 0.8961, 0.1768], ["C", "2a", 0.2647, 0.8639, 0.8908], ["C", "2a", 0.2708, 0.6948, 0.6029], ["C", "2a", 0.3152, 0.1619, 0.5688], ["C", "2a", 0.3215, 0.8458, -0.0056], ["C", "2a", 0.3614, 0.5221, 0.398], ["C", "2a", 0.3946, 0.0316, 0.3483], ["C", "2a", 0.4607, 0.6036, 0.578], ["C", "2a", 0.4705, 0.5496, 0.3122], ["H", "2a", -0.0321, 0.7713, 0.2386], ["H", "2a", 0.0282, 0.9649, 0.7744], ["H", "2a", 0.0896, 0.4644, 0.7731], ["H", "2a", 0.1142, 0.556, 0.9202], ["H", "2a", 0.2192, 0.5872, 0.102], ["H", "2a", 0.1802, 0.2254, 0.5235], ["H", "2a", 0.2028, 0.4601, 0.4116], ["H", "2a", 0.3738, 0.8111, 0.8385], ["H", "2a", 0.381, 0.8051, 0.1923], ["H", "2a", 0.419, 0.5091, 0.2367], ["N", "2a", 0.1117, 0.7684, 0.6229], ["N", "2a", 0.3288, 0.1367, 0.6665], ["N", "2a", 0.4979, 0.0936, 0.5255], ["S", "2a", 0.1763, 0.9048, 0.374], ["S", "2a", 0.4189, 0.0645, 0.2213], ["Cl", "2a", 0.4286, 0.238, 0.9658]], "relaxed_in": "r²SCAN+rVV10", "starting_structure": "a measured one from the Crystallography Open Database"}, "values": {"gap_slope_with_pressure_meV_per_GPa": -70.9, "gap_slope_with_log_volume_eV": 0.95, "least_direct_gap_slope_with_log_volume_eV": 0.91, "hydrostatic_bulk_modulus_GPa": 13.4}, "ground_state": {"method": "r²SCAN+rVV10", "program": "dft", "energy_above_hull_meV_per_atom": 318, "band_gap_eV": 3.06, "magnetic_order": "none"}, "notes_on_the_results": {"notes": ["With 2% less and more volume (steps of 0.02 in ln V), and the shape and atoms relaxed, the pressure changes by +0.29 and −0.24 GPa, which is a bulk modulus of 13.4 GPa. Each 1% of volume changes a by 0.27%, b by 0.62% and c by 0.11%, and the angles too.", "The r²SCAN+rVV10 gap changes by −19 meV when squeezed and by +19 meV when stretched, so dE/d ln V is 0.95 eV and dE/dP is −70.9 meV per GPa.", "The least direct gap changes by −18 meV when squeezed and by +18 meV when stretched, so its dE/d ln V is 0.91 eV and its dE/dP is −67.8 meV per GPa.", "A slope of under 1 eV in the volume is within the method's error, so even its sign is unsure.", "The remaining notes are on the crystal's structure and ground state.", "Its volume ends 6% smaller than in the measured structure from which it began. The calculation leaves out thermal and zero-point expansion."]}, "run_times": {"this_property": ["r²SCAN+rVV10 relaxation in a fixed cell, 7 runs (60 atoms, 60 k-points): from 43 s (1 step) to 3.5 min (11 steps) on 16 vCPUs (Intel Xeon), summing to 14 min.", "r²SCAN+rVV10 single point with band energies, 3 runs (60 atoms, 16 k-points): from 31 s (bands at 40 k-points) to 42 s (bands at 36 k-points) on 16 vCPUs (Intel Xeon), summing to 1.9 min.", "Together these used 4.3 vCPU-hours."]}}